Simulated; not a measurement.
{"formula": "C5H10N10O2", "space_group": "P-1", "property": "orbital make-up of the electronic states", "method": {"name": "r²SCAN+rVV10, with Löwdin's projections of the states", "program": "our DFT code", "known_error": "In our tests on 61 crystals, our DFT code and VASP agreed within 0.05 eV on a centre and 1 point on a share nine times in ten, but another choice of orbitals often changes a share by 10 to 60% of itself, and typically moves a centre by 0.1 eV, or by 0.3 for an early metal's d and 0.7 for a metal's p."}, "notes": ["Our DFT code projects the states on free atoms' orbitals, made orthogonal by Löwdin's method, and our own script averages over energy, so counts and shares are approximate.", "A shell's centre is the mean energy of the middle 80% of its filled states, over all its element's atoms, and its marks are the means around their 10% and 90% points. Its count includes its share of the bonds, so a formally empty shell has one too.", "Energies are from the valence-band top, and states are counted down to −12 eV. A shell may have gaps between its marks, so its centre is a mean and needn't be a level. Weight in a distant band can pull a mark far out, and the centre too.", "The shares of the highest filled and the lowest empty state are means over any states that are degenerate with them. Those within 0.3 eV can differ, since a flatter band nearby can outweigh that state.", "The rest of the states lies in shells that aren't named, such as most elements' outer s, or in no orbital, as between the atoms.", "The remaining notes are on the crystal's structure and ground state.", "In a crystal of molecules, the gap in r²SCAN+rVV10 was typically 35 to 45% narrower than by G₀W₀ in our tests."], "caution": "Some of these results are doubtful; see the notes after them.", "structure": {"cell": {"a": 7.091, "b": 7.836, "c": 10.076, "alpha": 103.68, "beta": 93.58, "gamma": 98.11}, "sites": [["C", "2i", 0.0188, 0.3579, 0.2263], ["C", "2i", 0.0882, 0.8123, 0.3948], ["C", "2i", 0.2289, 0.3392, 0.2351], ["C", "2i", 0.3097, 0.8155, 0.8136], ["C", "2i", 0.4248, 0.9912, 0.8093], ["H", "2i", 0.0158, 0.548, 0.6836], ["H", "2i", 0.0192, 0.5984, 0.8654], ["H", "2i", 0.058, 0.9172, 0.853], ["H", "2i", 0.0847, 0.8441, 0.6875], ["H", "2i", 0.2595, 0.25, 0.1411], ["H", "2i", 0.3161, 0.4694, 0.2482], ["H", "2i", 0.3292, 0.7892, 0.9145], ["H", "2i", 0.3511, 0.7082, 0.7366], ["H", "2i", 0.3996, 0.02, 0.7092], ["H", "2i", 0.424, 0.0174, 0.1727], ["O", "2i", 0.062, 0.882, 0.0788], ["O", "2i", 0.2224, 0.7093, 0.1647], ["N", "2i", 0.0245, 0.8693, 0.2908], ["N", "2i", 0.1077, 0.8159, 0.1754], ["N", "2i", 0.1025, 0.8159, 0.7821], ["N", "2i", 0.131, 0.7731, 0.496], ["N", "2i", 0.2828, 0.2552, 0.3457], ["N", "2i", 0.3063, 0.3477, 0.4635], ["N", "2i", 0.3338, 0.4159, 0.5771], ["N", "2i", 0.3363, 0.4128, 0.8861], ["N", "2i", 0.3591, 0.2753, 0.8947], ["N", "2i", 0.3767, 0.1333, 0.9206]], "relaxed_in": "r²SCAN+rVV10", "starting_structure": "a measured one from the Crystallography Open Database"}, "values": {"filled_shells": {"C 2p": {"electrons_per_atom": 2.7, "centre_eV": -5.06, "lower_mark_eV": -8.7, "upper_mark_eV": -2.7}, "H 1s": {"electrons_per_atom": 0.7, "centre_eV": -5.51, "lower_mark_eV": -10.4, "upper_mark_eV": -2.6}, "O 2p": {"electrons_per_atom": 4.4, "centre_eV": -3.03, "lower_mark_eV": -8.1, "upper_mark_eV": -0.6}, "N 2p": {"electrons_per_atom": 3.1, "centre_eV": -4.63, "lower_mark_eV": -8.5, "upper_mark_eV": -0.4}}, "shares_within_0.3_eV_of_the_valence_band_top_percent": {"N 2p": 83, "O 2p": 7, "C 2p": 5, "H 1s": 4, "the rest": 2}, "shares_within_0.3_eV_of_the_conduction_band_bottom_percent": {"N 2p": 53, "O 2p": 38, "C 2p": 5, "H 1s": 1, "the rest": 4}, "shares_of_the_highest_filled_state_percent": {"N 2p": 84, "C 2p": 6, "O 2p": 5, "H 1s": 4, "the rest": 1}, "shares_of_the_lowest_empty_state_percent": {"N 2p": 54, "O 2p": 36, "C 2p": 5, "H 1s": 1, "the rest": 5}}, "ground_state": {"method": "r²SCAN+rVV10", "program": "our DFT code", "energy_above_hull_meV_per_atom": 462, "magnetic_order": "none"}, "notes_on_the_results": {"notes": ["What a shell has below the lowest energy that is counted, as in the 2s bands of N, O and F, is left out, so its count can be short. That limit may run through a band here, so the marks and centres of H 1s may depend on it."]}, "run_times": {"this_property": ["Our DFT code, r²SCAN+rVV10 single point with density of states (54 atoms, 48 k-points, 384-point k-mesh for the density of states): 2.6 min on 16 vCPUs (AMD EPYC)."]}}